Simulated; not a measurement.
{"formula": "CoCr2Se4", "space_group": "C2/m", "property": "Raman spectrum", "method": {"name": "harmonic modes at Γ, from force constants by displacements in r²SCAN", "program": "The DFT code, with our own scripts for the modes and their symmetries", "known_error": "In our tests on 11 magnets with a gap, ten of them with a U, half of 62 measured Raman lines were met within 1.2%, and nine in ten within 3.8%."}, "notes": ["Only a few kinds of bond are examined in naming a mode's motion, so it may also stretch others.", "Scattering by magnons is left out.", "The remaining notes are on the crystal's structure and ground state.", "A real form can lie above another if it is made at high pressure or temperature. DFT can also misrank two forms, as r²SCAN puts rutile above anatase, and hcp Co above bcc.", "r²SCAN's large moments can open a gap in a chalcogenide or pnictide of Fe, Co or Ni that is really a metal, as FeSe is, though a real gap may also be over twice as wide.", "r²SCAN can choose the wrong magnetic order, or give one to a crystal that really has none."], "caution": "The crystal's structure or ground state is in some doubt; see the notes after the results.", "structure": {"cell": {"a": 13.138, "b": 3.648, "c": 6.287, "beta": 118.1}, "sites": [["Co", "2a", 0, 0, 0], ["Cr", "4i", 0.2563, 0, 0.2748], ["Se", "4i", 0.1212, 0, 0.4528], ["Se", "4i", 0.3663, 0, 0.0283]], "relaxed_in": "r²SCAN", "starting_structure": "a calculated one from the Materials Project"}, "values": {"lines_allowed_by_symmetry": 9, "strongest_line_cm-1": null, "strongest_line_percent_of_area": null, "strongest_line_efficiency_1e-9_per_cm_per_sr": null, "total_efficiency_1e-9_per_cm_per_sr": null, "lines": [{"frequency_cm-1": 109, "symmetry": "Bg", "kinetic_energy_and_motion": "Se 72%, Cr 28%"}, {"frequency_cm-1": 114, "symmetry": "Ag", "kinetic_energy_and_motion": "Se 84%, Cr 16%"}, {"frequency_cm-1": 148, "symmetry": "Ag", "kinetic_energy_and_motion": "Se 75%, Cr 25%"}, {"frequency_cm-1": 154, "symmetry": "Bg", "kinetic_energy_and_motion": "Se 98%"}, {"frequency_cm-1": 176, "symmetry": "Ag", "kinetic_energy_and_motion": "Se 94%"}, {"frequency_cm-1": 193, "symmetry": "Ag", "kinetic_energy_and_motion": "Se 88%"}, {"frequency_cm-1": 236, "symmetry": "Bg", "kinetic_energy_and_motion": "Cr 71%, Se 29%; stretches Cr–Se"}, {"frequency_cm-1": 243, "symmetry": "Ag", "kinetic_energy_and_motion": "Cr 62%, Se 38%; stretches Cr–Se"}, {"frequency_cm-1": 265, "symmetry": "Ag", "kinetic_energy_and_motion": "Cr 78%, Se 22%; stretches Cr–Se"}], "optical_modes_by_where_symmetry_allows_them": {"Raman": "6Ag + 3Bg", "infrared": "3Au + 6Bu"}}, "ground_state": {"method": "r²SCAN", "program": "dft", "energy_above_hull_meV_per_atom": 35, "magnetic_order": "antiferromagnetic"}, "notes_on_the_results": {"notes": ["The lines' areas aren't calculated. The DFT code gives a magnet's only in a GGA, and in PBEsol without a U this one has no gap, or almost none.", "A separate calculation of its harmonic spectrum, by frozen waves, found no imaginary mode at its own wavevectors.", "The remaining notes are on the crystal's structure and ground state.", "The crystal lies 35 meV per atom above another structure of this formula, one from our own calculations in space group Fd-3m."]}, "run_times": {"this_property": ["r²SCAN finite-difference Γ-point phonons with their ground state (14 atoms, 180 k-points, spin-polarised): 27 min on 16 vCPUs (AMD EPYC).", "PBEsol single point (14 atoms, 40 k-points, spin-polarised): 15 s on 4 vCPUs (AMD EPYC).", "Together these used 7.3 vCPU-hours."]}}